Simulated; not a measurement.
{"formula": "Hf3Ru3GeAs2", "space_group": "P-62m", "property": "plasma frequency and Fermi velocity", "method": {"name": "r²SCAN", "program": "The DFT code and BoltzTraP2 26.3.1", "known_error": "In our tests on 28 metals, its plasma frequencies missed the measured ones by 13% in the median and were mostly too high, most of all in the magnets Fe and FeSn, at 1.7 and 2.6 times the measured."}, "notes": ["BoltzTraP2 interpolated the bands from 126 irreducible k-points. The sums over the Fermi surface are at 300 K, without spin–orbit coupling. The plasma frequency is Drude's, unscreened. All electrons are taken to have one mean free path λ, which isn't calculated. Correlations that make electrons heavier are left out."], "values": {"plasma_frequency_eV": 3.53, "rms_fermi_velocity_1e5_m_per_s": 4.21, "resistivity_times_mean_free_path_1e-16_ohm_m2": 17.2, "lowest_plasma_frequency_eV": 2.46, "highest_plasma_frequency_eV": 5.02, "resistivity_times_mean_free_path_along_best_axis_1e-16_ohm_m2": 8.75, "resistivity_times_mean_free_path_along_worst_axis_1e-16_ohm_m2": 33.5}, "structure": {"cell": {"a": 6.571, "c": 3.874}, "sites": [["Hf", "3f", 0.4214, 0, 0], ["Ru", "3g", 0.7544, 0, 0.5], ["Ge", "1a", 0, 0, 0], ["As", "2d", "1/3", "2/3", 0.5]], "relaxed_in": "r²SCAN", "starting_structure": "a calculated one, made by putting other elements into a structure from the Materials Project or the Crystallography Open Database and relaxing it with the learned potential PET-OMat"}, "ground_state": {"method": "r²SCAN", "program": "dft", "energy_above_hull_meV_per_atom": 0, "magnetic_order": "none"}, "notes_on_the_results": {"notes": ["The plasma frequency is 2.46 eV in the ab plane and 5.02 along c, with a root mean square of 3.53. On their own k-mesh, these sums have 0.43 states per eV and atom at the Fermi level.", "The resistivity times λ is 33.5 × 10⁻¹⁶ Ω m² in the ab plane and 8.75 along c, with a harmonic mean of 17.2."]}, "run_times": {"this_property": ["r²SCAN single point with band energies, 2 runs (9 atoms, 360 k-points): 24 s (bands at 56 k-points) and 33 s (bands at 126 k-points) on 4 vCPUs (AMD EPYC).", "r²SCAN single point with band energies (9 atoms, 360 k-points, bands at 320 k-points): 23 s on 16 vCPUs (AMD EPYC).", "BoltzTraP2, band interpolation and Boltzmann transport, 2 runs (9 atoms, 5 bands): 4 s (56 irreducible k-points) and 5 s (126 irreducible k-points) on 4 vCPUs (Intel Xeon).", "Together these used 11 vCPU-minutes."]}}